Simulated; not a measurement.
{"property": "capture of carriers at a defect's level", "host": "zinc-blende GaAs", "formula": "GaAs", "space_group": "F-43m", "defect": "B on a site of Ga next to an interstitial H", "symbol": "B_Ga–H_i", "level": "(0/-1)", "method": "Every value is calculated by DFT, and not measured, in our plane-wave PAW DFT code. Each is under its method's name: the screened hybrid HSE06; DD-r²SCAN, which is r²SCAN with a share of 1/ε∞ = 0.086 of unscreened exact exchange; the middle-range hybrid HISS; or plain r²SCAN, whose gap is too narrow. The cell has 216 sites, on r²SCAN's lattice, with one mean-value k-point and smooth cutoffs centred on 480 eV (HSE06 and HISS) and 510 eV (DD-r²SCAN and r²SCAN). The defect's runs and the band edges take large frozen cores for As. Each charge's start came from a search of many sites, shapes and spins in r²SCAN and HSE06, on an earlier build. HSE06 relaxed those starts. To find two states that a downhill path joins, one charge's structure is then given the other charge and relaxed. Each method relaxed both states at those spins, and followed each along the line through the minima, with closed shells kept unpolarised. Lower electronic states were searched for at both minima's structures, and not at the other points. The points take a looser SCF tolerance than the default, which moved a test's energy by under 0.2 meV. Where the carrier leaves its orbital on the defect, the difference of the two curves is extended as a straight line. Levels have Kumagai and Oba's correction (Phys. Rev. B 89, 195205), and count from that method's own band edges. The ions beyond the cell are added, as a second vibration that a point charge displaces, to the relaxation energies, Huang–Rhys factors, light, barriers and cross-sections. Cross-sections follow Alkauskas, Yan and Van de Walle (Phys. Rev. B 90, 075202), on each method's anharmonic curves. All take HSE06's electron–phonon coupling with the bands within 26 meV of the edge, uncorrected for the cell's charge, and a point charge's Sommerfeld factor at HSE06's harmonic mean mass. That analysis is by our own code. There is no spin–orbit coupling, dispersion term, vibrational entropy or narrowing of the gap by vibrations.", "lab_check": {"result": "This kind missed most of the marks that were set before it was compared with measurements. Only its levels passed. The figures are HSE06's, mostly for Si, Ge and GaN, and no gate oxide or silicon nitride was checked.", "levels": "Passed in HSE06 and DD-r²SCAN, and missed in the other two. 55 of 57 were found, and missed by 0.13 eV on average (10% of the gap), and by up to 0.67. DD-r²SCAN's missed by 0.13, HISS's by 0.18 and r²SCAN's by 0.28. Differences within a host missed by 0.14 eV, which is 90% of their mean size, though those over 0.2 eV had the right sign in 93% of pairs. The only three in oxides (Ga₂O₃ and ZnO) were all about 0.4 eV too shallow (34 to 71% of their depth). HSE06's gaps of GaN and AlN are 8% too narrow, and the other hybrids' 5 to 16% too wide. Oxides' gaps may be further off.", "relaxation_energies": "Missed. 20 were too large by 0.17 eV on average (53% of the measured mean), as an offset and not a factor, and the other hybrids' were larger still. In GaN about 0.07 eV of that comes from how the measured ones are defined. Changes within a host were good to 28%, and those over 0.1 eV had the right sign in 96% of pairs. Ten phonon energies were 37% too low, largely as they leave out the ions beyond the cell.", "light": "Missed. All 16 energies were too low, by 0.45 eV on average (17%; DD-r²SCAN's missed by 12% and HISS's by 11%) and by up to 1.3 in ZnO, though changes over 0.2 eV within a host all had the right sign. Ten widths in GaN were within 11% on average, but their order was unreliable.", "cross_sections": "Missed badly. 30 of 44 got a value. The 16 that release under three times their relaxation energy were off by a median factor of 10, and by up to 10⁵. The other 14 were off by a median factor of about 6,000, and by up to 10¹⁰ or more, nearly all too low, as were all 7 at attractive centres.", "barriers": "Missed. The cross-sections' own had a value for only 11, which missed by 0.02 eV on average, or as much as their size. Of the 16 classical barriers on the curves, 8 were under 0.1 eV, and the rest were 0.12 to 2.3 eV. So a high barrier or a small cross-section here doesn't show that the real capture is slow."}, "known_error": "A random sample, of 69 levels of 25 defects, was repeated in HSE06 in a cell about twice as large, at one k-point. In gaps over 2 eV the levels moved by 0.3% of the gap on average, the relaxation energies by 1.5% of their mean and the barriers by 5% of theirs. In narrower gaps those were 1.3%, 7% and 27%, the last mostly in a few cases. Cross-sections typically moved under twofold, but at worst by over 10⁵ (in Ge). By the later, fuller set of those repeats, about one in nine distances between the minima, and one in seven Huang–Rhys factors, moved by 10% or more. Searching 26 crossings in all coordinates changed their barriers by about 20% of their mean, and lowered 5 by over 0.1 eV. In a small cell, VASP's HSE06 repeated 172 sums of the two relaxation energies to 0.3% of their mean in the wider gaps, and to 0.5% in the narrower. In one more it ended in another electronic state, and was 55% higher. A barrier that rests on an extended curve is rough. Searching 61 defects again, with three times the random moves, found a lower state at 7 of their 183 stable charges (4%).", "definitions": "Q is the mass-weighted distance along the straight line from the higher charge's minimum (x = 0) to the lower's (x = 1). A charge's relaxation energy is its energy at the other's structure above its own minimum. Its phonon energy is from the cell's curvature along Q about that minimum, and its Huang–Rhys factor counts the phonons in its relaxation. A barrier on the curves is the least classical energy at which the two states meet, with the carrier at its band's edge. Tunnelling or a crossing off the line can make a real activation energy far lower, and a repulsive centre's field adds to it. Marcus's is (released − λ)²/4λ, for the mean relaxation energy λ, where the two are within twofold. A capture is inverted if it releases more than the final charge's relaxation energy. Light's energies are vertical ones, between the level and that band's edge. They're given where they lie in the gap and both charges keep the carrier on the defect, and don't show that it glows. A width is at half height, for a Gaussian. It takes one vibration along the line for all those in the cell, and so is narrower than they would give wherever soft and stiff ones both take part. A cross-section is for direct capture by many phonons alone, into one final structure, and is the coefficient over √(3kT/m), with the density-of-states mass. It leaves out capture through excited or hydrogen-like states, other vibrations, Auger capture and light, so a real one can be far larger. The carrier is taken to be in its band, though many oxides trap holes by themselves. A host's atom between the sites, with an empty site beside it, has sometimes just swung aside by about 1 Å, with its bonds whole. A small v is a vacancy.", "notes_with_values_in_HSE06_unless_they_name_another_method": ["Some of these results are doubtful; see the notes after them."], "band_gap_eV": {"HSE06": 1.35, "DD-r²SCAN": 1.35, "HISS": 1.72, "r²SCAN": 0.96}, "level_above_valence_band_eV": {"HSE06": 1.06, "DD-r²SCAN": 1.08, "HISS": 1.25, "r²SCAN": 0.86}, "distance_between_the_minima_u½Å": {"HSE06": 3.21, "DD-r²SCAN": 3.08, "HISS": 3.02, "r²SCAN": 3.01}, "longest_move_of_an_atom_Å": {"HSE06": 0.24, "DD-r²SCAN": 0.24, "HISS": 0.22, "r²SCAN": 0.23}, "part_of_each_relaxation_energy_from_ions_beyond_the_cell_eV": 0.01, "states": [{"charge": 0, "net_spin_μB": 1, "structure_in_HSE06": "One B lies 0.37 Å from a 4-fold site of Ga, with 1 H at 1.23 Å and 3 As at 2.12 Å. One H lies between the sites, with 1 B at 1.23 Å and 1 As at 2.02 Å. Those two atoms are 1.23 Å apart.", "relaxation_energy_eV": {"HSE06": 0.31, "DD-r²SCAN": 0.3, "HISS": 0.32, "r²SCAN": 0.28}, "phonon_energy_meV": {"HSE06": 15, "DD-r²SCAN": 16, "HISS": 17, "r²SCAN": 15}, "Huang_Rhys_factor": {"HSE06": 20.0, "DD-r²SCAN": 18.0, "HISS": 19.0, "r²SCAN": 17.0}}, {"charge": -1, "net_spin_μB": 0, "structure_in_HSE06": "One B lies 0.56 Å from a 4-fold site of Ga, with 1 H at 1.18 Å and 3 As at 2.10 to 2.11 Å. One H lies between the sites, with 1 B at 1.18 Å and 1 As at 2.11 Å. Those two atoms are 1.18 Å apart.", "relaxation_energy_eV": {"HSE06": 0.26, "DD-r²SCAN": 0.25, "HISS": 0.27, "r²SCAN": 0.22}, "phonon_energy_meV": {"HSE06": 14, "DD-r²SCAN": 15, "HISS": 16, "r²SCAN": 14}, "Huang_Rhys_factor": {"HSE06": 17.0, "DD-r²SCAN": 16.0, "HISS": 17.0, "r²SCAN": 15.0}}], "electron_capture": {"reaction": "B_Ga–H_i(0) + e⁻ → B_Ga–H_i(-1)", "centre": "neutral", "energy_released_eV": {"HSE06": 0.29, "DD-r²SCAN": 0.27, "HISS": 0.47, "r²SCAN": 0.1}, "barrier_on_the_curves_eV": {"HSE06": 0.0, "DD-r²SCAN": 0.0, "HISS": 0.06, "r²SCAN": 0.02}, "Marcus's_barrier_eV": {"HSE06": 0.0, "DD-r²SCAN": 0.0, "HISS": 0.03, "r²SCAN": 0.02}, "emitted_light_eV": {"HISS": 0.2}, "its_width_at_0_K_eV": {"HISS": 0.14}, "absorbed_light_that_frees_the_carrier_eV": {"HSE06": 0.6, "DD-r²SCAN": 0.57, "HISS": 0.79, "r²SCAN": 0.37}, "direct_multiphonon_cross_section_at_300_K_cm²": {"HSE06": 6.2e-15, "DD-r²SCAN": 5.7e-15, "HISS": 1.5e-15, "r²SCAN": 1.1e-15}, "its_range_among_the_hybrids_in_decades": 0.6, "in_HSE06": {"coupling_eV_per_u½Å": 0.012, "coupling_taken_at": "B_Ga–H_i(-1)", "Sommerfeld_factor_at_300_K": 1.0, "coefficient_at_300_K_cm³_per_s": 2.9e-07, "cross_section_cm²": {"150 K": 1.1e-14, "450 K": 4.3e-15}, "its_activation_energy_near_300_K_eV": -0.02}}, "hole_capture": {"reaction": "B_Ga–H_i(-1) + h⁺ → B_Ga–H_i(0)", "centre": "attractive", "energy_released_eV": {"HSE06": 1.06, "DD-r²SCAN": 1.08, "HISS": 1.25, "r²SCAN": 0.86}, "barrier_rests_on_an_extended_curve_in": "HSE06, DD-r²SCAN and r²SCAN", "barrier_on_the_curves_eV": {"HSE06": 0.41, "DD-r²SCAN": 0.46, "HISS": 0.61, "r²SCAN": 0.3}, "Marcus's_barrier_eV": {"HSE06": 0.53, "DD-r²SCAN": 0.58, "HISS": 0.78, "r²SCAN": 0.37}, "emitted_light_eV": {"HSE06": 0.75, "DD-r²SCAN": 0.77, "HISS": 0.93, "r²SCAN": 0.59}, "its_width_at_0_K_eV": {"HSE06": 0.17, "DD-r²SCAN": 0.17, "HISS": 0.18, "r²SCAN": 0.16}, "absorbed_light_that_frees_the_carrier_eV": {"HSE06": 1.32, "DD-r²SCAN": 1.32, "HISS": 1.52}, "doubts_on_the_cross_section": "In HSE06 the capture releases over three times its relaxation energy, where one vibration gives far too little, and other routes usually take over. An attractive centre often captures much faster through its hydrogen-like states.", "direct_multiphonon_cross_section_at_300_K_cm²": {"HSE06": 4.6e-20, "DD-r²SCAN": 1e-20, "HISS": 1.4e-22, "r²SCAN": 1.8e-18}, "its_range_among_the_hybrids_in_decades": 2.5, "in_HSE06": {"coupling_eV_per_u½Å": 0.0057, "coupling_taken_at": "B_Ga–H_i(0)", "Sommerfeld_factor_at_300_K": 4.5, "coefficient_at_300_K_cm³_per_s": 7.1e-13, "cross_section_cm²": {"150 K": 2.9e-23, "450 K": 1.6e-18}, "its_activation_energy_near_300_K_eV": 0.25}}, "agreement_between_methods": {"the_level_lies": {"in the gap's upper half": "HSE06, DD-r²SCAN, HISS and r²SCAN"}, "the_lower_barrier_on_the_curves_is": {"the electron's": "HSE06, DD-r²SCAN, HISS and r²SCAN"}, "the_electron's_capture_is": {"inverted": "HSE06, DD-r²SCAN and HISS", "not inverted": "r²SCAN"}, "the_hole's_capture_is": {"inverted": "HSE06, DD-r²SCAN, HISS and r²SCAN"}, "range_of_λ_among_the_hybrids_as_percent_of_its_mean": 6}, "atoms_in_HSE06": {"orbital_that_takes_the_carrier": "By Löwdin's projections at x = 0.5 and one k-point, which can make like atoms differ, it has 54% on As1 (mostly p) and 11% on B1 (mostly p), and 6% on the half of the atoms that is furthest from the defect.", "bonds_and_near_distances_that_change_most_Å_from_0_to_-1": ["Ga2–As1 2.424 → 2.364", "Ga3–As1 2.424 → 2.364", "Ga1–As1 2.425 → 2.371", "B1–H1 1.228 → 1.177", "Ga4–As3 2.449 → 2.420", "Ga5–As2 2.449 → 2.420"], "columns": "atom | place at x = 0, in Å from the defect's middle | move to x = 1, in Å | moments at x = 0 and 1, in μB | Bader charges likewise", "nearest_atoms": ["H1 | 0.35 0.35 0.35 | -0.12 -0.17 -0.12 | 0.05 0.00 | -0.53 -0.56", "B1 | -0.35 -0.35 -0.35 | -0.10 -0.12 -0.10 | 0.12 0.00 | 0.67 0.75", "As1 | 1.52 1.53 1.52 | -0.09 -0.07 -0.09 | 0.52 0.00 | -0.58 -0.78", "As2 | 1.04 -1.47 -1.49 | -0.04 -0.05 -0.05 | 0.01 0.00 | -0.66 -0.66", "As3 | -1.49 -1.47 1.04 | -0.05 -0.05 -0.04 | 0.01 0.00 | -0.66 -0.66", "As4 | -1.48 1.05 -1.48 | -0.04 -0.04 -0.04 | 0.01 0.00 | -0.66 -0.67", "Ga1 | 2.76 -0.14 2.76 | -0.02 0.12 -0.02 | 0.02 0.00 | 0.81 0.81", "Ga2 | -0.15 2.77 2.77 | 0.12 -0.01 -0.01 | 0.02 0.00 | 0.81 0.81", "Ga3 | 2.77 2.77 -0.15 | -0.01 -0.01 0.12 | 0.02 0.00 | 0.81 0.81", "Ga4 | -2.98 -2.98 -0.18 | -0.04 -0.04 0.00 | 0.01 0.00 | 0.81 0.81", "Ga5 | -0.18 -2.98 -2.98 | 0.00 -0.04 -0.04 | 0.01 0.00 | 0.81 0.81"]}, "curves_in_HSE06": {"columns": "x | Q in u½Å | the cell's energy in eV above its own minimum, of B_Ga–H_i(0) | of B_Ga–H_i(-1). Brackets mark a point that the curve leaves out, as one charge's electrons are changing their state there or before it, and a dash one that wasn't obtained.", "points": ["-3.05 | -9.81 | 2.596 | (3.265)", "-2.22 | -7.15 | 1.395 | 2.105", "-1.44 | -4.63 | 0.594 | 1.264", "-0.69 | -2.21 | 0.138 | 0.647", "0.00 | 0.00 | 0.000 | 0.241", "0.25 | 0.80 | 0.018 | 0.138", "0.50 | 1.61 | 0.074 | 0.063", "0.75 | 2.41 | 0.166 | 0.016", "1.00 | 3.21 | 0.296 | 0.000", "1.74 | 5.60 | 0.889 | 0.148", "2.49 | 8.00 | (1.642) | 0.608", "3.24 | 10.43 | – | 1.406", "4.03 | 12.94 | – | 2.609"]}, "host_crystal": {"primitive_cell_Å": ["2.8340 -2.8341 0.0000", "-2.8340 0.0000 -2.8340", "2.8340 2.8341 0.0000"], "supercell_matrix": [[3, 6, 3], [3, 0, 3], [3, 0, -3]], "nearest_image_Å": 17, "means_over_directions_in_r²SCAN": {"optical_permittivity": 11.67, "static_permittivity": 13.6, "mean_longitudinal_optical_phonon_meV": 36}, "masses_of_one_band_and_valley_in_HSE06": {"electron": {"density_of_states": 0.061, "harmonic_mean": 0.061}, "hole": {"density_of_states": 0.58, "harmonic_mean": 0.13}}}, "notes_on_the_results": {"notes_with_values_in_HSE06_unless_they_name_another_method": ["This B_Ga–H_i(-1) lies 0.50 eV above the lowest that was found at that charge, and so is metastable. The level between the two charges' lowest states is at 0.56 eV from the valence band's edge.", "In this host bonds that should be equal can come out slightly unequal. "]}, "run_times": ["HSE06 relaxation and search for lower electronic states in our DFT code, 4 runs (217 atoms): 41 to 77 s each on one H100.", "HSE06 in our DFT code: both charges' relaxations, the points of both curves, and the searches for lower electronic states (217 atoms): 410 s on one H100.", "HSE06 relaxation of the perfect supercell, and band edges in the primitive cell, in our DFT code (216 atoms): 14 s on one H200.", "HSE06 electron–phonon couplings with the band edges in our DFT code (217 atoms): 611 s on one H100.", "DD-r²SCAN in our DFT code: both charges' relaxations, the points of both curves, and the searches for lower electronic states (217 atoms): 503 s on one H100.", "DD-r²SCAN relaxation of the perfect supercell, and band edges in the primitive cell, in our DFT code (216 atoms): 17 s on one H100.", "HISS in our DFT code: both charges' relaxations, the points of both curves, and the searches for lower electronic states (217 atoms): 509 s on one H100.", "HISS relaxation of the perfect supercell, and band edges in the primitive cell, in our DFT code (216 atoms): 37 s on one H100.", "r²SCAN in our DFT code: both charges' relaxations, the points of both curves, and the searches for lower electronic states (217 atoms): 3,446 s on 32 vCPUs (AMD EPYC 9755).", "r²SCAN relaxation of the perfect supercell, and band edges in the primitive cell, in our DFT code (216 atoms): 69 s on 32 vCPUs (AMD EPYC 9755)."]}